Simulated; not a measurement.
{"formula": "GeAs2Te4", "space_group": "Pnma", "property": "Bader charges", "method": {"name": "r²SCAN+rVV10, with Bader's analysis of the density", "program": "our DFT code", "known_error": "In our tests on over 100 crystals, our DFT code's and VASP's mean charges of an element differed by 0.01 e in the median, and by about 0.3 e at most, in perchlorates, where our DFT code's match a calculation with all the electrons."}, "notes": ["Sites are numbered by element in the order of the structure's list, and are given only where an element's atoms differ by 0.05 e or more.", "A Bader charge is not an oxidation state: in a salt it's usually smaller, and in an alloy it also counts how the atoms share the space.", "Our own script averages the atoms' charges, and gives any maximum of the density on a bond between two like atoms of a non-metal or metalloid to those atoms.", "The values leave out spin–orbit coupling.", "The remaining notes are on the crystal's structure and ground state.", "Without spin–orbit coupling, a narrow gap in r²SCAN+rVV10 of a compound of Sb, Te, Hg or Tl can be too wide as well as too narrow."], "structure": {"cell": {"a": 14.065, "b": 4.063, "c": 14.317}, "sites": [["Ge", "4c", 0.0985, 0.25, 0.0616], ["As", "4c", 0.3024, 0.25, 0.3261], ["As", "4c", 0.4027, 0.25, 0.9403], ["Te", "4c", 0.0323, 0.25, 0.8829], ["Te", "4c", 0.2404, 0.25, 0.4999], ["Te", "4c", 0.3071, 0.25, 0.7566], ["Te", "4c", 0.4742, 0.25, 0.1225]], "relaxed_in": "r²SCAN+rVV10", "starting_structure": "a calculated one from the Alexandria database"}, "values": {"mean_charges_e": {"Ge": 0.4, "As": 0.17, "Te": -0.19}, "charges_of_unlike_sites_e": {"As1": 0.12, "As2": 0.22, "Te1": -0.36, "Te2": -0.14, "Te3": -0.11, "Te4": -0.13}, "mean_basin_volumes_Å3": {"Ge": 21.6, "As": 21.6, "Te": 34.9}}, "ground_state": {"method": "r²SCAN+rVV10", "program": "our DFT code", "energy_above_hull_meV_per_atom": 29, "magnetic_order": "none"}, "notes_on_the_results": {"notes": ["The remaining notes are on the crystal's structure and ground state.", "Another structure of this formula, one from the Materials Project in space group R-3m, whose strongest bonds, judged by their lengths, form layers, lies 6 meV per atom below the crystal."]}, "run_times": {"this_property": ["Our DFT code, r²SCAN+rVV10 single point with Bader charges (28 atoms, 48 k-points): 46 s on 16 vCPUs (AMD EPYC)."]}}